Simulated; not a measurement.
{"formula": "La2FeCoSi2", "space_group": "P-4m2", "property": "magnetic ordering temperature, exchange couplings and magnons", "method": {"name": "r²SCAN linear response, with a classical Monte Carlo", "program": "The DFT code and UppASD 6.0.2"}, "notes": ["The spins are turned slightly, with all the electrons free to relax, and the energy is mapped on E = −Σ J e·e over pairs of unit vectors, so a positive J favours parallel spins.", "The Curie–Weiss temperature is much rougher than an ordering temperature, and can have the wrong sign where couplings compete.", "A coupling's neighbours are the number of such pairs that an atom of its first site has, on average.", "The remaining notes are on the crystal's structure and ground state.", "r²SCAN puts the magnetic metals Cr, Fe and Co too low in energy beside many of their compounds, so one that has been made can seem unstable, most of all where that element is among its competing phases.", "r²SCAN can give a metal moments that are too large, or that the real one lacks, and can choose the wrong order."], "caution": "Some of these results are doubtful; see the notes after them.", "values": {"curie_temperature_K": 324, "mean_field_temperature_K": 647, "curie_weiss_temperature_K": -987, "model_keeps_the_order": true, "magnon_bandwidth_meV": 564, "spin_wave_stiffness_meV_Å2": 2440, "exchange_stiffness_pJ_per_m": 2.5, "mean_spins_with_what_they_induce_μB": {"Fe": 0.97, "Co": 0.66}, "chief_couplings": [{"pair": "Fe–Co", "distance_Å": 2.88, "neighbours": 4, "spins": "opposed", "J_meV": -51.9}, {"pair": "Fe–Co", "distance_Å": 6.44, "neighbours": 8, "spins": "opposed", "J_meV": -2.3}, {"pair": "Fe–Co", "distance_Å": 7.84, "neighbours": 8, "spins": "opposed", "J_meV": 0.29}, {"pair": "Fe–Fe", "distance_Å": 4.08, "neighbours": 4, "spins": "parallel", "J_meV": -21.0}, {"pair": "Co–Co", "distance_Å": 4.08, "neighbours": 4, "spins": "parallel", "J_meV": -10.1}]}, "structure": {"cell": {"a": 4.076, "c": 7.288}, "sites": [["La", "2g", 0, 0.5, 0.3077], ["Fe", "1a", 0, 0, 0], ["Co", "1b", 0.5, 0.5, 0], ["Si", "2g", 0, 0.5, 0.8418]], "relaxed_in": "r²SCAN", "starting_structure": "a calculated one from the Open Quantum Materials Database"}, "ground_state": {"method": "r²SCAN", "program": "dft", "energy_above_hull_meV_per_atom": 59, "magnetic_order": "ferrimagnetic", "kind_of_order_is_decided_in_this_method": false}, "notes_on_the_results": {"notes": ["In this calculation it is a metal.", "All of one atom's couplings add up to: Fe +151, Co +182 meV. In such a sum each counts as positive where it favours this order. The model fades them out between 12 and 24 Å, and each sum is of the faded ones, though the chief couplings are given whole. In the model, parallel spins lie 215 meV per spin above this order, with the structure held.", "In the model this order is stable against every small turn, so no spiral, canting or other order lies lower.", "In one direction its order has next to no stiffness, since its layers or chains are hardly coupled or since couplings cancel, and a lone layer or chain of such spins never quite orders. So the Monte Carlo's figure is only an estimate: the temperature at which the order spreads across the finite sample that was simulated, or across one of its layers. Whether and where the real crystal orders would depend on its anisotropy and on quantum fluctuations, which are left out. Couplings that oppose this order cancel 31% of those that favour it. The Monte Carlo's figure is sensitive to errors in that share. In a ferrimagnet the Curie–Weiss temperature describes only the susceptibility far above the transition, and says little about the transition itself.", "The magnons are from linear spin-wave theory without anisotropy. Their stiffness is the geometric mean of three principal values that run from 460 to 5600 meV Å². The higher magnons would be broadened by the electrons' spin flips. The model holds these small moments at a fixed size, so its magnons may be far off.", "The response is on a k-mesh of 864 points, with a smearing of 0.1 eV.", "Moments this small change their size as they turn, which the model leaves out, so the temperatures may be wrong by a factor of two or more.", "A metal's distant couplings converge slowly. In our test on 142 metals of up to 16 atoms, by the force theorem, a k-mesh 1.5 times as fine, with the couplings faded out by 36 Å, changed the mean-field temperature by a median 1%. It changed those stiffnesses and magnon speeds that we would give as values by a median 3%, and one in ten by over 14%, and it reversed the order's stability against small turns in 9 of the metals."]}, "run_times": {"this_property": ["r²SCAN single point (6 atoms, 128 k-points, spin-polarised, light settings): 15 s on 4 vCPUs (AMD EPYC).", "r²SCAN single point with exchange couplings (6 atoms, 864 k-points, spin-polarised): 8.2 min on 8 vCPUs (Intel Xeon).", "UppASD, classical Heisenberg Monte Carlo temperature scan with the model's ground state and spin waves (2 spins and 954 couplings per cell, supercells of some thousands of spins): 8.5 min on 2 vCPUs (Intel Xeon).", "Together these used 83 vCPU-minutes."]}}